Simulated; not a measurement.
{"formula": "BaCoF5", "space_group": "P2_12_12_1", "property": "magnetic ordering temperature, exchange couplings and magnons", "method": {"name": "r²SCAN+U (U = 2.3 eV on Co) fit to collinear orders' energies, with a classical Monte Carlo", "program": "The DFT code and UppASD 6.0.2", "known_error": "On oxides and fluorides with a U it was mostly too low, and came within a quarter of the measured ordering temperature for 7 of 9 in our first test but only 1 of 11 in a second, where it gave 0.1 to 2 times the measured one, and it was far too high for a ferromagnetic iodide."}, "notes": ["These values belong to the calculated collinear order, which may well not be the real one, and another order would have others.", "The couplings are from the energies of collinear orders, with the relaxed crystal held. 15 runs were made, in cells of up to 56 atoms. The k-meshes have 12 to 24 points.", "The model leaves out anisotropy, which can hold a collinear order against a small gain.", "The Curie–Weiss temperature is much rougher than an ordering temperature, and can have the wrong sign where couplings compete.", "A coupling's neighbours are the number of such pairs that an atom of its first site has, on average.", "With the same couplings, quantum spins S would have mean-field and Curie–Weiss temperatures (S + 1)/S times as large as these classical ones.", "With a U the couplings and magnons may still be too strong. Classical spins order too low, which can hide that in the temperature.", "The remaining notes are on the crystal's structure and ground state.", "In our tests on five chlorides and bromides, the gap in r²SCAN with a U was up to 1.5 eV too narrow. We have tested no fluoride, whose gap may be several eV too narrow.", "r²SCAN+U can choose the wrong magnetic order, or give one to a crystal that really has none."], "caution": "Some of these results are doubtful; see the notes after them.", "structure": {"cell": {"a": 4.99, "b": 5.618, "c": 14.033}, "sites": [["Ba", "4a", 0.2191, 0.1483, 0.1605], ["Co", "4a", 0.1854, 0.1373, 0.4156], ["F", "4a", 0.011, 0.8705, 0.0047], ["F", "4a", 0.0348, 0.8942, 0.4847], ["F", "4a", 0.1108, 0.6406, 0.1741], ["F", "4a", 0.1574, 0.0886, 0.8289], ["F", "4a", 0.1816, 0.6118, 0.8437]], "relaxed_in": "r²SCAN+U (U = 2.3 eV on Co)", "starting_structure": "a guess, made by putting other elements into another crystal's structure, and relaxing or resizing it with learned potentials"}, "values": {"neel_temperature_K": 19, "mean_field_temperature_K": 108, "curie_weiss_temperature_K": -111, "model_keeps_the_order": false, "magnon_bandwidth_meV": null, "mean_spins_with_what_they_induce_μB": {"Co": 4.0}, "chief_couplings": [{"pair": "Co–Co", "distance_Å": 3.67, "neighbours": 2, "spins": "opposed", "J_meV": -13.6}, {"pair": "Co–Co", "distance_Å": 4.99, "neighbours": 2, "spins": "parallel", "J_meV": -0.05}, {"pair": "Co–Co", "distance_Å": 5.62, "neighbours": 2, "spins": "parallel", "J_meV": -0.21}, {"pair": "Co–Co", "distance_Å": 5.74, "neighbours": 2, "spins": "opposed", "J_meV": -0.35}, {"pair": "Co–Co", "distance_Å": 6.27, "neighbours": 2, "spins": "opposed", "J_meV": -0.1}]}, "ground_state": {"method": "r²SCAN+U", "program": "dft", "energy_above_hull_meV_per_atom": 0, "magnetic_order": "antiferromagnetic"}, "notes_on_the_results": {"notes": ["They are fitted to E = −Σ J e·e over pairs of unit vectors, so a positive J favours parallel spins. There are 7 couplings, out to 7.2 Å, which take in those of longer bonds. Of the couplings, 2 are too small to tell from none, and taken as none. The fit misses the energies by 0.01 meV per spin, where those energies span 28 meV per spin.", "All of one atom's couplings add up to: Co +27.6 meV. In such a sum each counts as positive where it favours this order. In the model, parallel spins lie 28 meV per spin above this order, with the structure held.", "Cooled in UppASD, the model ends in a spiral or canted state, 0.10 meV per spin below this order. That gain is 0.7% of the cooled state's energy. In that state the Co–Co pairs at 5.62 Å that are parallel in this order have a mean cosine of −0.50, and the Co–Co pairs at 5.74 Å that are opposed in this order have a mean cosine of −0.50.", "In a classical Monte Carlo (UppASD) the cooled state orders at 19 K, against 108 K in mean field. That state isn't the collinear order that was calculated, but is nearly level with it and has no net moment either, so its temperatures are taken for the crystal's.", "The remaining notes are on the crystal's structure and ground state.", "Learned potentials relaxed some other structures of this formula and put them higher, and DFT didn't calculate them, so one may still be lower."]}, "run_times": {"this_property": ["r²SCAN+U single point, 14 runs (spin-polarised): from 22 s (28 atoms, 24 k-points) to 74 s (56 atoms, 16 k-points) on 16 vCPUs (AMD EPYC), summing to 9.1 min.", "r²SCAN+U single point (28 atoms, 24 k-points, spin-polarised): 63 s on 4 vCPUs (AMD EPYC).", "UppASD, classical Heisenberg Monte Carlo temperature scan with the model's ground state (4 spins and 20 couplings per cell, supercells of some thousands of spins): 30 s on 16 vCPUs (AMD EPYC).", "Together these used 2.6 vCPU-hours."]}}